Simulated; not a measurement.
{"step": "AlH(CH3)2Cl* → AlH(CH3)2* + Cl*", "face": "NiAl(100)", "about": "Part of a network of reactions for the thermal atomic layer deposition of NiAl on itself. The slab was cut from the crystal at rev-vdW-DF2's lattice (a = 2.881 Å), and is 8.6 Å thick, with its lowest 57% of atoms held and Al outermost. In rev-vdW-DF2 its surface energy is 26% above that of the lowest face that was tried, (110), at chemical potentials midway between those of the film's equilibria with its two neighbouring solids. In rev-vdW-DF2's tests of this slab with Cl, CO and an adatom, a finer k-mesh than the energies' moved an energy of adsorption by up to 0.02 eV (1.4%), a wider cell (where the site was the same) by 0.007 eV (0.4%), and more held layers by 0.03 eV (1.9%), where the percentages are of those energies' mean size.", "method": "Plane-wave PAW DFT in our DFT code. rev-vdW-DF2 made the structures and vibrations, from starts that learned potentials proposed, and r²SCAN+rVV10, optB88-vdW and RPBE are single points on those structures. optB88-vdW is close kin to rev-vdW-DF2, so their agreement shows little, and RPBE has no dispersion, so it binds large fragments too weakly. A star marks what is adsorbed. Each fragment is alone in its cell on a clean face, where a film that grows is crowded and rough. Energies are electronic, with no zero-point energy unless they say so. The slab is Al48Ni36, with its lowest 48 atoms held, in a cell of 1.00 nm² by 27.5 Å, with a dipole correction. Its k-mesh is 2×2 shifted for structures and 3×3 shifted for energies, which are extrapolated from a Gaussian smearing of 0.2 eV. Each energy had a search for lower electronic states. rev-vdW-DF2's also tested for a magnet, and the other methods have spin only where it found one. Wavenumbers are with the slab held still, so by the reduced mass the stretch of a bond to one of its atoms is too low, by up to about half where that atom is much the lighter. Reactants and products are each at their lowest found, and apart, from runs that aren't among those timed here. For a metal complex that any cycle doses, a whole silane, H2, O2, O3 and N2O, that is only among the forms in which it lands from the gas. Atoms count as bonded within 1.22 times the sum of their covalent radii plus 0.1 Å, and hollows of different stacking aren't told apart.", "search": "The learned potential PET-MAD began 18 scans and 40 guesses with the bonds half made, and refined the lowest, which it also tried at 24 other places. Another learned potential climbed from 32 copies of the lowest tops. DFT tried 3 of the lowest paths, and a lower one may exist. Moves between sites and conformers are taken to be faster than the step. One calculator jumped between all these structures, which is the likely cause of any warning on its trajectory's energy.", "known_errors": ["Against 15 barriers of small molecules on Ru, Rh, Ir and NiAl, derived from measurements (three are those of functionals that match molecular beams, one of them RPBE), the mean absolute error was 0.41 eV (46% of the mean size) in rev-vdW-DF2, 0.50 (55%) in r²SCAN+rVV10, 0.35 (39%) in optB88-vdW and 0.16 (18%) in RPBE. On average rev-vdW-DF2 put the 7 from the gas 0.56 eV (77%) too low, the 5 splittings on the surface 0.29 eV (31%) too low and the 3 recombinations 0.28 eV (22%) too high. In rev-vdW-DF2, 29 differences between them of over 0.2 eV (0.87 on average) were 58% off, and 86% had the right sign. So rev-vdW-DF2 missed our pass mark (0.2 eV and 25%, with differences under 50% off and 85% right in sign). RPBE met it. Trends between faces are barely tested. No measured case had a halogen, a precursor or a large ligand, or was on Mo or a silicide.", "In all 26 whole reactions that were checked against tabulated enthalpies (of metal halides, carbonyls and RuO₄), all four methods put the way from the gaseous precursor to the film too far uphill, by a mean 1.6 to 1.9 eV a molecule (47% to 57% of the mean size). Their spread doesn't show this error, and how it's shared among the steps is unknown.", "A random 162 steps were searched again on PET-MAD alone, about three times as hard and from another seed. In rev-vdW-DF2 its top was over 0.1 eV lower (about 14% of a typical barrier) in 24, and that much higher in 11. Only 10 of the lower ones were converged saddles that lead to the products, and those were at most 0.5 eV lower.", "As a test of the program alone, VASP made r²SCAN+rVV10 single points on the same structures for 1099 steps of smaller fragments without spin. Its barriers differed from our DFT code's by a mean 0.004 eV (0.6% of their mean size), and by at most 0.03."], "outcome": "The top is a saddle that was converged on DFT's forces, with a negative curvature along its mode. DFT relaxations from its two sides gave the structures before and after it. Those could stop at 0.05 eV/Å, so either may be a shelf and no true minimum.", "top_above_the_reactants_eV": {"rev-vdW-DF2": 0.19, "r²SCAN+rVV10": 0.09, "optB88-vdW": 0.21, "RPBE": 0.24, "range": "0.15 eV, 82% of their mean size (0.12 eV without RPBE)"}, "reaction_energy_eV": {"rev-vdW-DF2": -0.16, "r²SCAN+rVV10": -0.26, "optB88-vdW": -0.12, "RPBE": -0.24, "range": "0.14 eV, 72% of their mean size (0.14 eV without RPBE)", "signs": "agree"}, "rates": {"about": "By transition-state theory, at kT/h over the highest in free energy of the top and the two sides, with no tunnelling, diffusion or count of equivalent paths. Where two fragments meet, a constant is per site, and is to be multiplied by both coverages. The adsorbate's atoms vibrate harmonically on a rigid slab, with imaginary modes and those under 50 cm⁻¹ raised to that, which understates the entropy of what is loosely bound.", "°C": [200, 300, 400], "forward": {"rev-vdW-DF2_zero_point_change_to_the_top_eV": 0.02, "rev-vdW-DF2_prefactor_over_the_top_at_300_°C_per_s": "1.5e+12", "log10_rate_constant_per_s": {"rev-vdW-DF2": [10.0, 10.4, 10.7], "r²SCAN+rVV10": [11.1, 11.3, 11.4], "optB88-vdW": [9.8, 10.2, 10.5], "RPBE": [9.5, 10.0, 10.3], "range": [1.6, 1.3, 1.1], "range_without_RPBE": [1.3, 1.1, 0.9]}}, "backward": {"rev-vdW-DF2_zero_point_change_to_the_top_eV": 0.03, "rev-vdW-DF2_prefactor_over_the_top_at_300_°C_per_s": "5.2e+11", "log10_rate_constant_per_s": {"rev-vdW-DF2": [7.7, 8.3, 8.8], "r²SCAN+rVV10": [7.7, 8.4, 8.9], "optB88-vdW": [7.9, 8.5, 9.0], "RPBE": [6.3, 7.2, 7.9], "range": [1.6, 1.3, 1.1], "range_without_RPBE": [0.2, 0.2, 0.2]}}}, "in_rev-vdW-DF2": {"apart": {"AlH(CH3)2Cl*": "Al to 3 Al; C to 1 Al; Cl to 1 Al; H to 1 Al", "AlH(CH3)2*": "Al to 4 Al; C to 1 Al; H to 1 Al", "Cl*": "Cl to 2 Al"}, "along_the_path": {"before": {"eV_against_the_top_on_the_structures_mesh": -0.08, "parting_Al1–Cl10_Å": 2.62, "bonded": "Al to 4 Al and 1 Ni; C to 1 Al; Cl to 1 Al; H to 1 Al"}, "top": {"eV_against_the_top_on_the_structures_mesh": 0.0, "parting_Al1–Cl10_Å": 3.24, "bonded": "Al to 4 Al and 1 Ni; C to 1 Al; Cl to 1 Al; H to 1 Al"}, "after": {"eV_against_the_top_on_the_structures_mesh": -0.07, "parting_Al1–Cl10_Å": 3.65, "bonded": "Al to 4 Al and 1 Ni; C to 1 Al; Cl to 2 Al; H to 1 Al"}}, "at_the_top": {"bonds_to_the_slab_Å": {"Al1–Ni(s)": [2.6], "Al1–Al(s)": [2.64, 2.67, 2.94, 2.99], "C2–Al(s)": [2.21], "Cl10–Al(s)": [2.28], "H11–Al(s)": [1.7]}, "own_bonds_Å": {"Al1–C2": 2.13, "Al1–C6": 1.97, "Al1–H11": 1.78}, "bader_charge_e": -1.24, "bader_charges_e": {"Al1": 1.98, "C2": -0.94, "C6": -0.71, "Cl10": -0.84}, "work_function_eV": {"clean": 4.22, "with_it": 4.15}, "d_band_centre_of_the_bonded_atoms_when_clean_eV": -1.98, "largest_move_of_a_slab_atom_Å": 0.56, "wavenumbers_cm-1": "46i 73 85 95 147 149 170 177 185 219 244 284 423 512 615 628 650 654 684 1169 1176 1204 1366 1380 1394 1400 1472 2881 2924 2943 2997 3005 3025", "structure_Å": "Al1 0.00 0.00 1.77; C2 2.03 0.30 2.33; H3 3.11 0.23 2.08; H4 1.91 1.28 2.80; H5 1.92 -0.50 3.09; C6 -1.04 -0.52 3.36; H7 -2.01 0.00 3.36; H8 -0.50 -0.23 4.28; H9 -1.24 -1.60 3.41; Cl10 1.11 -3.02 2.14; H11 -0.39 1.74 1.72; Ni(s) -0.07 -0.28 -0.81; Al(s) -0.50 1.92 0.03; Al(s) 2.09 0.14 0.12; Al(s) -2.23 -0.75 0.02; Al(s) 0.40 -2.42 0.06"}}, "run_times": ["a search for a fragment's poses with the learned potential PET-MAD (95 atoms): 903 s on 16 vCPUs (Intel Xeon).", "a search for a step's saddles with the learned potential PET-MAD (95 atoms): 2,547 s on 16 vCPUs (Intel Xeon).", "rev-vdW-DF2 search for a saddle and its ends in our DFT code, with the learned potential PET-MAD choosing the steps, 2 runs (95 atoms): 570 to 869 s each on 16 vCPUs (AMD EPYC, Intel Xeon).", "rev-vdW-DF2 relaxation of a slab in our DFT code (84 atoms): 53 s on 16 vCPUs (Intel Xeon).", "rev-vdW-DF2 single point on a slab in our DFT code, with a search for lower electronic states, 3 runs (84 to 95 atoms): 37 to 471 s each on 16 vCPUs (AMD EPYC, Intel Xeon).", "r²SCAN+rVV10 single point on a slab in our DFT code, with a search for lower electronic states, 2 runs (84 to 95 atoms): 130 to 187 s each on 16 vCPUs (AMD EPYC).", "optB88-vdW single point on a slab in our DFT code, with a search for lower electronic states, 2 runs (84 to 95 atoms): 71 to 73 s each on 16 vCPUs (Intel Xeon).", "RPBE single point on a slab in our DFT code, with a search for lower electronic states, 2 runs (84 to 95 atoms): 44 to 81 s each on 16 vCPUs (Intel Xeon).", "searches for saddles and their ends with a learned potential, and not DFT (95 atoms): 33 s on one shared H100.", "rev-vdW-DF2 force constants of an adsorbate by finite differences in our DFT code, 2 runs (95 atoms): 534 to 1,094 s each on 16 vCPUs (AMD EPYC, Intel Xeon)."]}